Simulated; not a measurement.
{"reaction": "AlH2(OMe) → AlH3 + HCHO", "what": "β-Hydride elimination from OMe in dihydrido(methoxo)aluminium, in the gas", "ligands": {"OMe": "methoxo"}, "about": "Each species is calculated as one uncharged molecule in vacuum, in its lowest form found, whatever its form in a real solid, liquid or vapour. Molecules are chosen to fill series, and some have never been made.", "series": ["β-Hydride elimination from OMe in MH2(OMe), in the gas", "β-Hydride elimination from X in AlH2X, in the gas", "β-Hydride elimination from OMe in Al(OMe)Z2, in the gas"], "method": {"program": "The DFT code, in Gaussian basis sets, with all electrons and scalar relativity (X2C).", "structures": "Shapes, conformers and spins were searched with the learned potential OrbMol-v2. The lowest few of each spin were then relaxed in PBE0-D3(BJ), which also gave the harmonic vibrations. That used x2c-TZVPPall on C and H, and the energies' basis on other atoms.", "energies": "Single points on those structures, each with a search for lower electronic states, in x2c-TZVPPall (quadruple zeta from K on) with added diffuse functions, and with no counterpoise correction. Open shells are unrestricted, and so is a singlet where that lowers it. Each species has the spin that is lowest in ωB97M-V, which is the main method. ωB97M(2) is a double hybrid.", "CCSD(T)": "On restricted Hartree–Fock orbitals, in x2c-TZVPPall, plus MP2's change on going to x2c-QZVPPall with added diffuse functions. Hf to Hg instead have cc-pwCVTZ-PP and cc-pwCVQZ-PP, with core potentials. The valence is correlated, with any shells just under it, and the rest is frozen. It isn't extrapolated to a complete basis.", "thermal_terms": "An ideal gas at 1 bar, of rigid rotors with PBE0-D3(BJ)'s unscaled harmonic vibrations. The entropy of modes under about 100 cm⁻¹ is damped by Grimme's formula. Only one conformer counts, so entropies and free energies of floppy molecules are rough. All the methods share these terms, and the spin–orbit shift.", "charges_and_bond_orders": "Intrinsic charges and spin populations come from the DFT code's own form of intrinsic atomic orbitals, and bond orders are Wiberg–Mayer indices in similar orbitals.", "spin_orbit_coupling": "Only degenerate radicals' first-order lowering is counted, from their PBE0 orbitals, or for a free atom from the DFT code's built-in PBE atom."}, "check_against_measurements": "This kind of step is unchecked, as the check had no such case. On 16 measured enthalpies of reductive elimination (of H2, CH4, SiH4 or a halogen, mostly from groups 13 and 14), ωB97M-V is off by a mean of 11 kJ/mol (3.7%), and passes the marks that were set beforehand.", "check_of_the_search": "Of 139 random reactions that were searched again, with 2.5 times the effort and other random starts, 0 of 263 species and 2 of 32 saddles came out over 4 kJ/mol lower. The largest fall in a barrier was 41 kJ/mol (13%). The reaction enthalpies moved by a mean of 0.1 kJ/mol (0.04%). That leaves out 1 whose repeat hadn't ended.", "products_less_reactants": {"enthalpy_at_298_K_kJ_per_mol": {"ωB97M-V": 223.3, "PBE0-D3(BJ)": 229.4, "r²SCAN-D4": 231.8, "ωB97M(2)": 220.6, "CCSD(T)": 221.8}, "agreement": "The 5 values agree on its sign. They span 11 kJ/mol, or 5% of ωB97M-V's.", "its_parts_kJ_per_mol": {"ωB97M-V electronic energy": 245.9, "spin–orbit shift": 0.0, "PBE0-D3(BJ) zero-point energy": -26.7, "heating to 298 K": 4.2}, "PBE0-D3(BJ)_entropy_at_298_K_J_per_mol_K": 131, "ωB97M-V_Gibbs_energy_at_1_bar_kJ_per_mol": {"298 K": 184, "500 K": 157, "700 K": 131}, "D3(BJ)_dispersion's_part_of_PBE0's_value_kJ_per_mol": 4.0}, "barrier": {"path": "One step, in the reactant's spin, in which a hydrogen moves from the ligand's β carbon to the centre, through a four-membered ring. No other mechanism was searched, and one may be faster.", "search": "It's the lowest found in 16 tries with the learned potential OrbMol-v2, refined in PBE0-D3(BJ). It was followed downhill to both sides in PBE0-D3(BJ) too.", "check_against_measurements": "This reaction counts as unchecked, as the check had too few cases like it. A check on 9 measured activation energies (of β-hydride elimination from alkyls of B, Al and Ga, and of the decay of SiH4, Si2H6 and GeH4) missed its marks, as only 5 gave a saddle in PBE0. With ωB97M-V added for such saddles, 9 of the same cases give one, and ωB97M-V is off by a mean of 10 kJ/mol (6.3%), and most on Si2H6, whose saddle lies under its products. Its changes between like molecules are 83% off, and too few are clear for a verdict.", "notes": ["In enthalpy the saddle lies below the separate products, so parting those takes more than this barrier."], "from_the_separate_reactants_to_the_saddle_without_tunnelling": {"enthalpy_at_298_K_kJ_per_mol": {"ωB97M-V": 183.4, "PBE0-D3(BJ)": 182.9, "r²SCAN-D4": 176.7, "ωB97M(2)": 184.6, "CCSD(T)": 186.3}, "agreement": "The 5 values agree on its sign. They span 10 kJ/mol, or 5% of ωB97M-V's.", "its_parts_kJ_per_mol": {"ωB97M-V electronic energy": 200.9, "spin–orbit shift": 0.0, "PBE0-D3(BJ) zero-point energy": -16.3, "heating to 298 K": -1.2}, "PBE0-D3(BJ)_entropy_at_298_K_J_per_mol_K": -4, "ωB97M-V_Gibbs_energy_at_1_bar_kJ_per_mol": {"298 K": 184, "500 K": 185, "700 K": 185}, "D3(BJ)_dispersion's_part_of_PBE0's_value_kJ_per_mol": -0.9}, "saddle_in_PBE0-D3(BJ)": {"imaginary_wavenumber_cm⁻¹": 357, "breaking": [{"bond": "C–H", "length_Å": 2.299, "order": 0.08}, {"bond": "Al–O", "length_Å": 2.018, "order": 0.33}], "forming": [{"bond": "Al–H", "length_Å": 1.637, "order": 0.77}], "moving_hydrogen's_intrinsic_charge_e": -0.27, "centre's_intrinsic_charge_e": 0.65, "atoms_Å": "Al 0.000 0.000 0.000; H 0.219 -0.441 1.509; H -1.229 0.844 -0.533; C 2.285 0.529 -0.895; O 1.492 1.308 -0.372; H 2.698 0.741 -1.890; H 0.617 -1.040 -1.103; H 2.677 -0.346 -0.362"}}, "rates": {"method": "Transition-state theory for this one path, with no tunnelling or recrossing. It's capped where the step or its reverse would outrun the collisions of hard spheres 5 Å across. It's the forward rate alone, in the high-pressure limit, so a small molecule at a reactor's pressure can be far slower, and a surface far faster. The rates aren't checked against measurements, and an error of 10 kJ/mol changes one 8-fold at 300 °C. The methods share their entropies, whose error can be tenfold too, and isn't in the spread.", "200 °C": {"log10_of_the_rate_per_s": {"ωB97M-V": -7.8, "PBE0-D3(BJ)": -8.5, "r²SCAN-D4": -8.7, "ωB97M(2)": -7.5, "CCSD(T)": -7.7}, "spread_across_methods_in_powers_of_ten": 1.2, "in_ωB97M-V": {"set_by": "the products' parting", "ΔH_kJ_per_mol": 223, "log10_of_the_prefactor_of_exp(−ΔH/RT)_per_s": 16.8}}, "300 °C": {"log10_of_the_rate_per_s": {"ωB97M-V": -3.8, "PBE0-D3(BJ)": -4.1, "r²SCAN-D4": -4.3, "ωB97M(2)": -3.9, "CCSD(T)": -4.0}, "spread_across_methods_in_powers_of_ten": 0.5, "in_ωB97M-V": {"set_by": "the saddle", "ΔH_kJ_per_mol": 183, "log10_of_the_prefactor_of_exp(−ΔH/RT)_per_s": 12.9}}, "400 °C": {"log10_of_the_rate_per_s": {"ωB97M-V": -1.2, "PBE0-D3(BJ)": -1.2, "r²SCAN-D4": -1.2, "ωB97M(2)": -1.3, "CCSD(T)": -1.4}, "spread_across_methods_in_powers_of_ten": 0.3, "in_ωB97M-V": {"set_by": "the saddle", "ΔH_kJ_per_mol": 183, "log10_of_the_prefactor_of_exp(−ΔH/RT)_per_s": 13.0}}}, "species": [{"species": "AlH2(OMe)", "name": "dihydrido(methoxo)aluminium", "formula": "CH5AlO", "spin": "singlet", "starts_relaxed": {"by the learned potential": 24, "by DFT, until clearly higher": 3}, "in_PBE0-D3(BJ)": {"bonds_to_the_centre": [{"ligand": "H", "count": 2, "distances_Å": {"Al–H": 1.584}, "bond_order": 0.89, "relaxed_force_constant_N_per_m": 211, "ligand's_intrinsic_charge_e": -0.25}, {"ligand": "OMe", "count": 1, "distances_Å": {"Al–O": 1.687}, "bond_order": 0.83, "relaxed_force_constant_N_per_m": 405, "ligand's_intrinsic_charge_e": -0.49}], "angles_degrees": {"H–Al–H": [125], "H–Al–O": [116, 118]}, "centre's_charge_e": {"intrinsic": 0.98, "Bader": 2.31}, "dipole_moment_D": 0.88, "highest_filled_level_eV": -8.11, "orbital_gap_eV": 7.05, "zero_point_energy_kJ_per_mol": 144.9, "entropy_at_298_K_J_per_mol_K": 295, "strongest_harmonic_infrared_bands_[cm⁻¹,km/mol]": [[611, 230], [785, 263], [1223, 168], [1921, 145], [1957, 182]], "atoms_Å": "Al 0.000 0.000 0.000; H -0.324 -1.495 0.410; H -0.945 1.235 0.250; C 2.540 -0.486 -1.150; O 1.467 0.324 -0.766; H 2.696 -0.415 -2.231; H 2.381 -1.542 -0.898; H 3.458 -0.153 -0.656"}}, {"species": "AlH3", "name": "aluminium trihydride", "formula": "H3Al", "spin": "singlet", "starts_relaxed": {"by the learned potential": 16, "by DFT, until clearly higher": 3}, "in_PBE0-D3(BJ)": {"bonds_to_the_centre": [{"ligand": "H", "count": 3, "distances_Å": {"Al–H": 1.584}, "bond_order": 0.93, "relaxed_force_constant_N_per_m": 212, "ligand's_intrinsic_charge_e": -0.23}], "angles_degrees": {"H–Al–H": [120]}, "centre's_charge_e": {"intrinsic": 0.7, "Bader": 2.22}, "dipole_moment_D": 0.0, "highest_filled_level_eV": -8.57, "orbital_gap_eV": 6.8, "zero_point_energy_kJ_per_mol": 48.1, "entropy_at_298_K_J_per_mol_K": 208, "strongest_harmonic_infrared_bands_[cm⁻¹,km/mol]": [[702, 324], [785, 414], [1927, 516]], "atoms_Å": "Al 0.000 0.000 0.000; H 0.311 0.949 -1.230; H 1.128 -0.303 1.071; H -1.438 -0.645 0.160"}}, {"species": "HCHO", "name": "formaldehyde", "formula": "CH2O", "smiles": "C=O", "spin": "singlet"}], "run_times": ["search over shapes, conformers and spins, with the learned potential OrbMol-v2, 3 runs (4 to 8 atoms): 11 to 32 s each on 4 vCPUs (AMD EPYC, Intel Xeon).", "PBE0-D3(BJ) relaxations and vibrations, in the DFT code, 3 runs (4 to 8 atoms): 8 to 72 s each on 4 vCPUs (AMD EPYC).", "single points in four functionals, with PBE0's charges and bond orders, in the DFT code, 4 runs (4 to 8 atoms): 11 to 43 s each on 4 vCPUs (AMD EPYC).", "CCSD(T) in a triple-zeta basis, and MP2 in a quadruple-zeta one, in the DFT code, 2 runs (8 atoms): 11 s each on 8 vCPUs (AMD EPYC).", "CCSD(T) in a triple-zeta basis, and MP2 in a quadruple-zeta one, in the DFT code, 2 runs (4 atoms): 4 to 5 s each on 4 vCPUs (AMD EPYC).", "search for the saddle point, with the learned potential OrbMol-v2 (8 atoms): 105 s on 4 vCPUs (AMD EPYC).", "PBE0-D3(BJ) saddle search and vibrations, in the DFT code (8 atoms): 146 s on 4 vCPUs (AMD EPYC)."]}